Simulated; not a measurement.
{"formula": "Cs2PdAt2Cl4", "space_group": "I4/mmm", "property": "spin–orbit splittings at the band edges", "method": {"name": "r²SCAN with spin–orbit coupling", "program": "dft", "known_error": "In our tests on 11 semiconductors with no atom heavier than tellurium, r²SCAN's split-off energies were typically 5% under the measured ones (in Carrier and Wei, arXiv:cond-mat/0403409), while its gaps are usually too narrow, and its spin splittings have had only one test against measurement (Sakano et al., arXiv:1205.3005)."}, "notes": ["The bands, and so the gap, were made self-consistent with spin–orbit coupling, with no atom moved.", "The crystal has an inversion, which with time reversal keeps every level twofold, so no band's spins are split.", "Coordinates of k are in the reciprocal axes of the conventional cell.", "The remaining notes are on the crystal's structure and ground state.", "Nearly all the compounds of At from which the hull is built are copies of like elements' compounds, so a missing competing phase is likelier than usual.", "Spin–orbit coupling, left out unless a result names it, is strong in At. In our r²SCAN tests it raised four astatides' formation energies by 0.2 eV per At atom, lowered KAtF₄'s by as much, and narrowed the astatides' gaps by up to 0.9 eV.", "The ground state's two gaps alone don't show whether spin–orbit coupling has inverted the bands.", "With spin–orbit coupling a gap in r²SCAN+rVV10 is usually too narrow, unless the bands are inverted, so it needn't be nearer the real one than the gap without."], "caution": "Some of these results are doubtful; see the notes after them.", "values": {"r²SCAN_gap_without_the_coupling_eV": 0.81, "r²SCAN_gap_with_the_coupling_eV": 0.35, "valence_top_at": "Γ", "conduction_bottom_at": "zone-boundary point k = (0, 0, 1)", "valence_spin_splitting_meV": 0, "valence_spin_splitting_coefficient_α_eV_Å": 0, "conduction_spin_splitting_meV": 0, "conduction_spin_splitting_coefficient_α_eV_Å": 0}, "structure": {"cell": {"a": 8.114, "c": 9.086}, "sites": [["Cs", "4d", 0, 0.5, 0.25], ["Pd", "2a", 0, 0, 0], ["At", "4e", 0, 0, 0.3354], ["Cl", "8h", 0.2018, 0.2018, 0]], "relaxed_in": "r²SCAN+rVV10", "starting_structure": "a guess, made by putting other elements into another crystal's structure, with its cell estimated from like compounds, by learned potentials and a fit to DFT's volumes"}, "ground_state": {"method": "r²SCAN+rVV10", "program": "dft", "energy_above_hull_meV_per_atom": 0, "magnetic_order": "none"}, "notes_on_the_results": {"notes": ["In so narrow a gap the coupling may have inverted the bands, which this calculation doesn't check.", "Without the coupling, neither edge is a threefold level that lies clear of the other bands, so no split-off energy is given.", "The remaining notes are on the crystal's structure and ground state.", "In our tests on compounds of Rh, Ir, Pd, Pt or Au with oxygen or a halogen, so narrow a gap in r²SCAN+rVV10 was typically 45 to 65% narrower than HSE06's, which may itself be too wide."]}, "run_times": {"this_property": ["r²SCAN single point, 2 runs (9 atoms): 12 s (32 k-points) and 17 s (5×5×5 k-mesh) on 4 vCPUs (Intel Xeon).", "r²SCAN single point with band energies, 2 runs (9 atoms, 72 k-points): 16 s (bands at 10 k-points) and 39 s (bands at 57 k-points) on 4 vCPUs (Intel Xeon).", "r²SCAN+SOC single point with band energies (9 atoms, 75 k-points, with a search for the band edges over many further k-points): 2.1 min on 16 vCPUs (Intel Xeon).", "Together these used 40 vCPU-minutes."]}}